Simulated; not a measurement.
{"formula": "Ti2Ru5B4", "space_group": "Pbam", "property": "electric field gradients and quadrupole couplings", "method": {"name": "r²SCAN", "program": "dft", "known_error": "In our tests on 74 crystals, 83 quadrupole couplings of various elements lay typically 10% from the measured ones, and within 25% four times in five, though small ones can be far off."}, "notes": ["The gradients are for atoms at rest. Vzz is the tensor's principal value of largest size. A coupling is the size of eQVzz/h, for the isotope's tabulated quadrupole moment Q (Stone, IAEA, INDC(NDS)-0833, 2021). A site's number counts its element's sites in the structure's order."], "caution": "Some of these results are doubtful; see the notes after them.", "values": {"sites": {"Ti": {"Vzz_1e21_V_per_m2": 5.05, "asymmetry": 0.35, "isotope": "49Ti", "quadrupole_coupling_size_MHz": 30.2, "highest_NQR_line_MHz": 6.38}, "Ru1": {"Vzz_1e21_V_per_m2": -5.51, "asymmetry": 0.02, "isotope": "101Ru", "quadrupole_coupling_size_MHz": 61.3, "highest_NQR_line_MHz": 18.4}, "Ru2": {"Vzz_1e21_V_per_m2": -5.01, "asymmetry": 0.68, "isotope": "101Ru", "quadrupole_coupling_size_MHz": 55.7, "highest_NQR_line_MHz": 15.5}, "Ru3": {"Vzz_1e21_V_per_m2": 3.67, "asymmetry": 0.48, "isotope": "101Ru", "quadrupole_coupling_size_MHz": 40.8, "highest_NQR_line_MHz": 11.7}, "B1": {"Vzz_1e21_V_per_m2": -0.45, "asymmetry": 0.33, "Vzz_axis": "towards a neighbouring B", "isotope": "11B", "quadrupole_coupling_size_MHz": 0.441, "highest_NQR_line_MHz": 0.224}, "B2": {"Vzz_1e21_V_per_m2": -0.16, "asymmetry": 0.84, "Vzz_axis": "along a", "isotope": "11B", "quadrupole_coupling_size_MHz": 0.161, "highest_NQR_line_MHz": 0.09}}}, "structure": {"cell": {"a": 8.587, "b": 9.752, "c": 2.918}, "sites": [["Ti", "4g", 0.16, 0.1826, 0], ["Ru", "2b", 0, 0, 0.5], ["Ru", "4h", 0.0932, 0.7336, 0.5], ["Ru", "4h", 0.174, 0.4435, 0.5], ["B", "4g", 0.0352, 0.5843, 0], ["B", "4g", 0.145, 0.8971, 0]], "relaxed_in": "r²SCAN", "starting_structure": "a guess, made by putting other elements into another crystal's structure, and relaxing or resizing it with learned potentials"}, "ground_state": {"method": "r²SCAN", "program": "dft", "energy_above_hull_meV_per_atom": 3, "magnetic_order": "none"}, "notes_on_the_results": {"notes": ["By Löwdin's projections, B1's p orbital along the axis of Vzz holds 0.88 electrons, and the two across it 0.86 each on average; B2's p orbital along the axis of Vzz holds 0.90 electrons, and the two across it 0.86 each on average. These counts move charge from anions to cations, so they compare only between sites with like neighbours, and to about 0.03 electron. In our tests an imbalance of under 0.2 electron followed the gradient poorly.", "At Ti, Ru1, Ru2 and Ru3, a coarser mesh of k-points may change the gradient by up to a quarter, or by 0.04 × 10²¹ V/m² where it is small.", "Where the asymmetry is near 1, Vzz's sign and axis say little."]}, "run_times": {"this_property": ["r²SCAN single point with electric field gradients, 2 runs (22 atoms): 17 s (400 k-points) and 25 s (800 k-points) on 16 vCPUs (AMD EPYC).", "r²SCAN single point (22 atoms, 400 k-points): 24 s on 16 vCPUs (AMD EPYC).", "Together these used 18 vCPU-minutes."]}}